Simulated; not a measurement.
{"material": "amorphous Al₈₆Hf₁₄ oxide", "family": "amorphous high-κ oxides", "design": {"base": "Al", "second": "Hf", "second_percent": 14, "third": null, "third_percent": 0, "fourth": null, "fourth_percent": 0, "nitrogen": 0}, "nominal_atomic_percent": {"Al": 33.46, "Hf": 5.45, "O": 61.09}, "method": "The learned potential PET-MAD-S 1.6 cooled 6 melts of about 102 atoms (starting temperature 3000 to 3700 K) at 67 to 81 K/ps, with its pressure corrected to DFT's, to 45% of their starting temperature, and then to 300 K in a few ps. r²SCAN+rVV10 then relaxed each glass's atoms and volume at 0 K. Springs kept the hot anions from pairing. So fast a quench leaves more disorder than a real glass has, and the composition may really crystallise or unmix. VASP then calculated the cells in r²SCAN+rVV10 at one k-point, without spin. A cell counts as relaxed if no force is over 0.15 eV/Å. A learned potential proposes how the ions follow a strain or a field, and directions in which it slides are pinned. That can leave one cell's modulus a fifth too high. The moduli are Voigt's averages, an upper bound. Neighbours are counted within 1.32 times the cation's usual distance to its three nearest anions, and their means are over the cations. The mean bond length averages each kind of bond's median. The formation energy is from the elements' crystals and molecules, whose runs had their own cutoff and k-meshes, with no correction. The electrons' responses are plain r²SCAN's. The spectrum is of independent electrons on a finer mesh, with the empty bands raised by HSE06's shift. Tauc's line is fitted where α is 30,000 to 200,000 per cm, and no gap is given where it ends well below the cells' lowest transitions. The index is at 633 nm, from ε∞ in a finite field, with that spectrum's dispersion.", "check_against_measurements": {"summary": "Against measurements on dense films and bulk glasses of oxides and oxynitrides, this method's mean error, and its root-mean-square error in a change, were: density 1% low and 5% (45 cases); Young's modulus 18% low and 21% (29 cases); index 1% high and 3% (34 cases); dielectric constant κ 3% low and 37% (76 cases); Tauc gap 13% low and 23% (31 cases, and 1 with no value). Over amorphous materials of all sorts, they were 1% high and 2% for 50 bond lengths, and 1% high and 13% for 53 coordination numbers. No formation energy or thermal conductivity was compared.", "properties": {"density": {"bar": "met", "least_change_taken_as_resolved": "12%"}, "Young's modulus": {"bar": "missed, with an error in a change of 21% (23% among films), against a bar of 11% and 64% for predicting no change", "least_change_taken_as_resolved": "26%"}, "refractive index": {"bar": "missed, with an error in a change of 4.1% among films, against a bar of 3.5% and 19% for predicting no change", "least_change_taken_as_resolved": "7%"}, "dielectric constant κ": {"bar": "missed, with an error in a change of 37% (45% among films), against a bar of 15% and 90% for predicting no change", "least_change_taken_as_resolved": "57%"}, "Tauc gap": {"bar": "missed, with an error in a change of 23%, against a bar of 9% and 39% for predicting no change", "least_change_taken_as_resolved": "26%"}, "mean bond length": {"bar": "missed, with an error in a change of 2.7% among films, against a bar of 2% and 22% for predicting no change", "least_change_taken_as_resolved": "4%"}, "mean coordination number": {"bar": "missed, with an error in a change of 13% (15% among films), against a bar of 10% and 69% for predicting no change", "least_change_taken_as_resolved": "17%"}}}, "density_g_per_cm3": {"mean": 4.347, "standard_error": 0.042, "cells": 6}, "youngs_modulus_gpa": {"mean": 164.464, "standard_error": 3.806, "cells": 6}, "refractive_index": {"mean": 1.751, "standard_error": 0.007, "cells": 4}, "static_dielectric_constant": {"mean": 9.921, "standard_error": 0.088, "cells": 4}, "tauc_gap_ev": {"mean": 5.934, "standard_error": 0.051, "cells": 4}, "mean_coordination": {"mean": 4.895, "standard_error": 0.023, "cells": 6}, "mean_bond_length_angstrom": {"mean": 1.866, "standard_error": 0.003, "cells": 6}, "formation_energy_ev_per_atom": {"mean": -3.301, "standard_error": 0.004, "cells": 6}, "reuss_lower_bound_on_youngs_modulus_gpa": 157.503, "neighbours": {"Al": {"O": {"number": 4.618, "median_distance_angstrom": 1.808}}, "Hf": {"O": {"number": 6.606, "median_distance_angstrom": 2.119}}, "O": {"Al": {"number": 2.532, "median_distance_angstrom": 1.808}, "Hf": {"number": 0.586, "median_distance_angstrom": 2.119}}}, "spectrum": {"note": "Near and below the gap it includes the defect states that so fast a quench leaves.", "photon_energy_ev": [4.9, 5.4, 5.9, 6.4, 6.9, 7.4, 7.9, 8.4, 8.9], "epsilon_2": [0.0, 0.011, 0.047, 0.141, 0.387, 0.884, 1.429, 1.857, 1.988]}, "notes_on_the_results": {"remarks": ["HSE06's highest filled and lowest empty levels at Γ, which may be a defect's, lie 5.28, 5.14, 5.30, 5.45 eV apart in the cells. It puts the six levels on each side of the gap 1.20 eV further apart, on average, than r²SCAN does.", "Tauc's line is fitted to the cells' mean r²SCAN spectrum of independent electrons, raised by that much, where α is 30,000 to 200,000 cm⁻¹. α first reaches 10,000 cm⁻¹ at 6.10 eV and 100,000 cm⁻¹ at 7.20 eV.", "The cells' own indices are 1.744, 1.767, 1.759, 1.736, and those cells' mean density is 4.331 g/cm³."]}, "run_times": ["melt and quench on the learned potential PET-MAD-S 1.6, 6 runs (100 to 103 atoms): 2,833 to 3,914 s each on 4 vCPUs (Intel Xeon).", "r²SCAN+rVV10 relaxation in VASP, 6 runs (100 to 103 atoms): 230 to 356 s each on 16 vCPUs (AMD EPYC, Intel Xeon).", "r²SCAN response to a field in VASP, 4 runs (100 to 103 atoms): 511 to 815 s each on 16 vCPUs (AMD EPYC, Intel Xeon).", "r²SCAN+rVV10 force constants in VASP, 4 runs (100 to 103 atoms): 363 to 607 s each on 16 vCPUs (AMD EPYC, Intel Xeon).", "r²SCAN+rVV10 elastic constants in VASP, 6 runs (100 to 103 atoms): 562 to 1,075 s each on 16 vCPUs (AMD EPYC, Intel Xeon).", "HSE06 levels in VASP, 4 runs (100 to 103 atoms): 101 to 160 s each on 16 vCPUs (AMD EPYC, Intel Xeon).", "r²SCAN optical spectrum in VASP, 4 runs (100 to 103 atoms): 309 to 583 s each on 16 vCPUs (AMD EPYC, Intel Xeon)."]}